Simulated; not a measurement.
{"formula": "Ga4SbAs3", "space_group": "P-43m", "property": "point defect", "of": {"defect": "interstitial H"}, "method": {"name": "DD-RSH-CAM supercell at one k-point, with the atoms relaxed from where r²SCAN+rVV10 left them after a search in PBEsol, and corrected for its size", "program": "VASP 6.6.1, with our DFT code for the band gap and the permittivities, and pydefect 0.10.1 for the correction", "known_error": "Hydrogen's levels were 0.13 eV from measured ones on average in eight semiconductors; those tests had no relaxation in the hybrid."}, "notes": ["Those differ slightly, which adds to the error of any difference between the runs, and can by itself fail a check.", "Charges from +1 to −1 were calculated, in a supercell of 48 atoms whose images lie 10.0 Å apart. There, at one mean-value k-point, away from Γ, VASP relaxed 16 defect structures with PBEsol, and then, with r²SCAN+rVV10, the best at each charge that the defect held. A relaxation stops, often at its first step in the second functional, once it is predicted to gain under 4 meV more in the first or 8 meV in the second, and that gain is counted. One that runs out of steps may have up to 50 meV left. The size correction (after Kumagai and Oba) uses a static permittivity of 13.4, from our DFT code's perturbation theory with r²SCAN. That functional gives this crystal a direct gap of only 0.49 eV, so the permittivity is a rough one, from a coarse k-mesh that avoids the points of high symmetry.", "Only its likeliest places were calculated, so a lower one may have been missed. Only the nearest neighbours are listed, so longer bonds may be left out.", "The remaining notes are on the crystal's structure and ground state.", "With spin–orbit coupling a gap in r²SCAN+rVV10 is usually too narrow, so it needn't be nearer the real one than the gap without."], "caution": "Some of these results are doubtful; see the notes after them.", "structure": {"cell": {"a": 5.764}, "sites": [["Ga", "4e", 0.2584, 0.2584, 0.2584], ["Sb", "1a", 0, 0, 0], ["As", "3c", 0, 0.5, 0.5]], "relaxed_in": "r²SCAN+rVV10", "starting_structure": "an ordered model of a disordered alloy, made by putting other elements into a structure from the Materials Project or the Crystallography Open Database and relaxing it with the learned potential PET-OMat"}, "values": {"host_band_gap_eV": 0.91}, "ground_state": {"method": "r²SCAN+rVV10", "program": "our DFT code", "energy_above_hull_meV_per_atom": 29, "magnetic_order": "none"}, "notes_on_the_results": {"notes": ["VASP then relaxed the perfect cell and three of the defect's structures in DD-RSH-CAM, on the same lattice but without dispersion forces. The perfect cell's atoms moved by up to 0.01 Å, which gained 0.00 eV, and the defect's structures were given the same moves beforehand. The valence-band top is the perfect cell's highest level, moved by r²SCAN's step from its k-point to the true top. The gap of 0.91 eV is DD-RSH-CAM's by our DFT code on r²SCAN's structure, plus the 0.02 eV by which relaxing widened it at the cell's k-point. These values leave out spin–orbit coupling, which narrows the ground state's gap by 0.14 eV. DD-RSH-CAM's share of exact exchange falls from 100% at short range to 8% at long range, which is the inverse of the crystal's electronic permittivity, and is half way between at 0.4 Å.", "With r²SCAN+rVV10, VASP also ran the states that are stable or nearly so in a larger supercell, of 96 atoms whose images lie 14.1 Å apart, but at a charge of 0, a carrier that was held in the first cell didn't stay localised there. So they all keep the first cell's energies, of which that state's is less sure than usual.", "As the Fermi level rises through the gap, the defect's charge goes from +1 to −1. (+1/−1) lies 0.74 eV above the valence-band top and 0.17 eV below the conduction-band bottom. It takes more than one electron at once (negative U), and there the charge 0 lies 0.16 eV higher by a hydrogen-like estimate.", "Counting from the valence-band top, the study from r²SCAN+rVV10's energies, in HSE06's gap of 0.8 eV, has (+1/−1) at 0.56 eV. That puts (+1/−1) 0.27 eV below HSE06's conduction-band bottom.", "At a charge of +1, it has 1 As at 1.56 Å. At a charge of −1, it has 2 Ga at 1.83 to 2.05 Å.", "The defect's own relaxation in DD-RSH-CAM gained 0.01 eV at +1, 0.02 eV at 0 and 0.01 eV at −1.", "From H₂ gas at 1000 K and 1 bar, whatever else that would form, H⁺ costs 1.44 eV with the Fermi level at the valence-band top.", "The remaining notes are on the crystal's structure and ground state.", "In r²SCAN+rVV10, a gap as narrow as this crystal's is often half the real one, or less."]}, "run_times": {"this_property": ["Our DFT code, r²SCAN DFPT permittivity and Born charges with their ground state (8 atoms, 256 k-points, further k-points of its own for the field's response): 22 s on 16 vCPUs (AMD EPYC).", "Our DFT code, RPA@r²SCAN dielectric matrix at one q-point with its ground state (8 atoms, 4 k-points, 799 empty bands, 150 eV screening cutoff): 10 s on 16 vCPUs (AMD EPYC).", "Our DFT code, DD-RSH-CAM single point (8 atoms, 5×5×5 k-mesh): 27 s on 16 vCPUs (AMD EPYC).", "Our DFT code, DD-RSH-CAM's screened stand-in single point with band energies (8 atoms, 5×5×5 k-mesh, bands at 1 k-point): 43 s on 16 vCPUs (AMD EPYC).", "Our DFT code, r²SCAN single point, 2 runs (8 atoms): 6 s (54 k-points) and 8 s (256 k-points) on 4 vCPUs (AMD EPYC).", "Our DFT code, r²SCAN single point with band energies, 3 runs (8 atoms): from 4 s (5×5×5 k-mesh, bands at 4 k-points) to 14 s (128 k-points, bands at 48 k-points) on 4 vCPUs (AMD EPYC), summing to 25 s.", "Our DFT code, HSE06 single point with band energies (8 atoms, 5×5×5 k-mesh, bands at 1 k-point): 26 s on 16 vCPUs (AMD EPYC).", "Our DFT code, r²SCAN DFPT permittivity and Born charges with their ground state (8 atoms, 54 k-points): 3.7 min on 4 vCPUs (Intel Xeon Platinum 8259CL).", "Our DFT code, r²SCAN DFPT Γ-point phonons with their ground state (8 atoms, 54 k-points): 6.3 min on 4 vCPUs (AMD EPYC 9R45).", "pydefect, finite-size charge corrections, 20 runs: 2 to 3 s each on 4 vCPUs (AMD EPYC), summing to 47 s.", "Its runs, timed or not, include those on the perfect crystal, and the semilocal search for the defect's structures."]}}